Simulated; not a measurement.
{"series": "Exchange of hydroxide, oxide or water for NH₃, to give M(IV) with 1 × ammonia, at a net charge of 0", "what_changes": "the element M", "about": "These values are gathered from the members' own records, and the series may have further members that aren't given here. A pair of members is compared in the methods that have both. The methods disagree on it if two put it in opposite orders, each by more than any stated margin, and it's otherwise too close to tell if one is within that margin. Signs are counted likewise. A percentage is null where the mean size is within the margin. Agreement between methods doesn't show that they're right.", "quantities": [{"quantity": "log₁₀ K of exchange, with 12 outer waters", "methods_and_checks": ["Single points in def2-TZVPD and SMD water, with any CCSD(T) in a local approximation (DLPNO) and near its basis limit, on B3LYP-D4's structures and vibrations of the lowest forms that a learned potential proposed, at 25 °C. Any CCSD(T) has ωB97M-V's outer waters. All methods share their arrangements, which scatter by about 6 kJ/mol a solute, so small differences between members may be chance. We found too few measured constants of this sort to check it. As a rough guide, this is the check of our binding constants. Against 553 binding constants that were measured, or follow from measured constants, ωB97M-V's values with 12 outer waters were 2.5 powers of ten off on average (50% of their mean size), with a mean error of +1.8.", {"for": ["Ti"], "about": "The local approximation can err more for a metal's oxo ions than for other species. On seven such reactions it was within 0.04 eV of canonical CCSD(T) for four, and off by 1.0, 2.2 and 2.3 powers of ten for the rest, the last being for HMnO₄'s pKa with no outer waters, which it puts at −2.0 against the canonical −4.3 (about 50% off)."}], "members": [{"member": "Ti", "note": "[Ti(OH)₄(H₂O)₂] + NH₃ ⇌ [Ti(NH₃)(OH)₄(H₂O)] + H₂O. Its record lists a doubt.", "ωB97M-V": 4.8, "PBE0-D3(BJ)": 4.6, "r²SCAN-D4": 3.6, "CCSD(T)": 5.1}, {"member": "Zr", "note": "[Zr(OH)₄(H₂O)₂] + NH₃ ⇌ [Zr(NH₃)(OH)₄(H₂O)] + H₂O.", "ωB97M-V": 2.1, "PBE0-D3(BJ)": 1.8, "r²SCAN-D4": 0.9, "CCSD(T)": 2.2}, {"member": "Ru", "note": "[Ru(OH)₄(H₂O)₂] + NH₃ ⇌ [Ru(NH₃)(OH)₄(H₂O)] + H₂O.", "ωB97M-V": 6.7, "PBE0-D3(BJ)": 6.5, "r²SCAN-D4": 5.9}, {"member": "Sn", "note": "[Sn(OH)₄(H₂O)₂] + NH₃ ⇌ [Sn(NH₃)(OH)₄(H₂O)] + H₂O.", "ωB97M-V": 5.8, "PBE0-D3(BJ)": 5.6, "r²SCAN-D4": 4.7, "CCSD(T)": 6.0}, {"member": "Hf", "note": "[Hf(OH)₄(H₂O)₂] + NH₃ ⇌ [Hf(NH₃)(OH)₄(H₂O)] + H₂O.", "ωB97M-V": 2.1, "PBE0-D3(BJ)": 2.1, "r²SCAN-D4": 1.2, "CCSD(T)": 2.1}, {"member": "Pt", "note": "[Pt(OH)₄(H₂O)₂] + NH₃ ⇌ [Pt(NH₃)(OH)₄(H₂O)] + H₂O.", "ωB97M-V": 12.7, "PBE0-D3(BJ)": 13.1, "r²SCAN-D4": 11.6, "CCSD(T)": 13.6}], "agreement": {"margin": 0.5, "all methods": {"on_each_member's_sign": {"agree": 6, "disagree": 0}, "on_each_pair's_order": {"agree": 14, "disagree": 0, "too_close_to_tell": 1}}, "PBE0-D3(BJ) against ωB97M-V": {"on_each_member's_sign": {"agree": 6, "disagree": 0}, "on_each_pair's_order": {"agree": 14, "disagree": 0, "too_close_to_tell": 1}, "mean_difference": -0.0833, "mean_absolute_difference_as_percent_of_the_mean_size": 3.8, "mean_absolute_difference_in_changes_between_members_as_percent_of_their_mean_size": 6.0}, "r²SCAN-D4 against ωB97M-V": {"on_each_member's_sign": {"agree": 6, "disagree": 0}, "on_each_pair's_order": {"agree": 14, "disagree": 0, "too_close_to_tell": 1}, "mean_difference": -1.05, "mean_absolute_difference_as_percent_of_the_mean_size": 18.4, "mean_absolute_difference_in_changes_between_members_as_percent_of_their_mean_size": 4.3}, "CCSD(T) against ωB97M-V": {"on_each_member's_sign": {"agree": 5, "disagree": 0}, "on_each_pair's_order": {"agree": 9, "disagree": 0, "too_close_to_tell": 1}, "mean_difference": 0.3, "mean_absolute_difference_as_percent_of_the_mean_size": 5.5, "mean_absolute_difference_in_changes_between_members_as_percent_of_their_mean_size": 8.0}}}, {"quantity": "log₁₀ K of exchange, with no outer waters", "methods_and_checks": ["Single points in def2-TZVPD and SMD water, with any CCSD(T) in a local approximation (DLPNO) and near its basis limit, on B3LYP-D4's structures and vibrations of the lowest forms that a learned potential proposed, at 25 °C. Each species' form was chosen by ωB97M-V, allowing for outer waters, and so needn't be its lowest without them, or in another method. We found too few measured constants of this sort to check it. As a rough guide, this is the check of our binding constants. Against 553 binding constants that were measured, or follow from measured constants, ωB97M-V's values with no outer waters were 9.3 powers of ten off on average (185% of their mean size), with a mean error of +9.3.", {"for": ["Ti"], "about": "The local approximation can err more for a metal's oxo ions than for other species. On seven such reactions it was within 0.04 eV of canonical CCSD(T) for four, and off by 1.0, 2.2 and 2.3 powers of ten for the rest, the last being for HMnO₄'s pKa with no outer waters, which it puts at −2.0 against the canonical −4.3 (about 50% off)."}], "members": [{"member": "Ti", "note": "[Ti(OH)₄(H₂O)₂] + NH₃ ⇌ [Ti(NH₃)(OH)₄(H₂O)] + H₂O. Its record lists a doubt.", "ωB97M-V": 3.0, "PBE0-D3(BJ)": 3.7, "r²SCAN-D4": 3.1, "LC-ωPBE-D3(BJ)": 3.8, "CCSD(T)": 3.3}, {"member": "Zr", "note": "[Zr(OH)₄(H₂O)₂] + NH₃ ⇌ [Zr(NH₃)(OH)₄(H₂O)] + H₂O.", "ωB97M-V": 2.4, "PBE0-D3(BJ)": 3.0, "r²SCAN-D4": 2.4, "LC-ωPBE-D3(BJ)": 3.2, "CCSD(T)": 2.5}, {"member": "Ru", "note": "[Ru(OH)₄(H₂O)₂] + NH₃ ⇌ [Ru(NH₃)(OH)₄(H₂O)] + H₂O.", "ωB97M-V": 8.1, "PBE0-D3(BJ)": 8.8, "r²SCAN-D4": 8.1, "LC-ωPBE-D3(BJ)": 9.1}, {"member": "Sn", "note": "[Sn(OH)₄(H₂O)₂] + NH₃ ⇌ [Sn(NH₃)(OH)₄(H₂O)] + H₂O.", "ωB97M-V": 5.5, "PBE0-D3(BJ)": 6.2, "r²SCAN-D4": 5.6, "LC-ωPBE-D3(BJ)": 6.4, "CCSD(T)": 5.6}, {"member": "Hf", "note": "[Hf(OH)₄(H₂O)₂] + NH₃ ⇌ [Hf(NH₃)(OH)₄(H₂O)] + H₂O.", "ωB97M-V": 2.9, "PBE0-D3(BJ)": 3.4, "r²SCAN-D4": 2.7, "LC-ωPBE-D3(BJ)": 3.7, "CCSD(T)": 2.9}, {"member": "Pt", "note": "[Pt(OH)₄(H₂O)₂] + NH₃ ⇌ [Pt(NH₃)(OH)₄(H₂O)] + H₂O.", "ωB97M-V": 12.9, "PBE0-D3(BJ)": 13.9, "r²SCAN-D4": 12.9, "LC-ωPBE-D3(BJ)": 14.2, "CCSD(T)": 13.9}], "agreement": {"margin": 0.5, "all methods": {"on_each_member's_sign": {"agree": 6, "disagree": 0}, "on_each_pair's_order": {"agree": 13, "disagree": 0, "too_close_to_tell": 2}}, "PBE0-D3(BJ) against ωB97M-V": {"on_each_member's_sign": {"agree": 6, "disagree": 0}, "on_each_pair's_order": {"agree": 13, "disagree": 0, "too_close_to_tell": 2}, "mean_difference": 0.7, "mean_absolute_difference_as_percent_of_the_mean_size": 12.1, "mean_absolute_difference_in_changes_between_members_as_percent_of_their_mean_size": 4.0}, "r²SCAN-D4 against ωB97M-V": {"on_each_member's_sign": {"agree": 6, "disagree": 0}, "on_each_pair's_order": {"agree": 13, "disagree": 0, "too_close_to_tell": 2}, "mean_difference": 0.0, "mean_absolute_difference_as_percent_of_the_mean_size": 1.1, "mean_absolute_difference_in_changes_between_members_as_percent_of_their_mean_size": 2.5}, "LC-ωPBE-D3(BJ) against ωB97M-V": {"on_each_member's_sign": {"agree": 6, "disagree": 0}, "on_each_pair's_order": {"agree": 13, "disagree": 0, "too_close_to_tell": 2}, "mean_difference": 0.933, "mean_absolute_difference_as_percent_of_the_mean_size": 16.1, "mean_absolute_difference_in_changes_between_members_as_percent_of_their_mean_size": 4.5}, "CCSD(T) against ωB97M-V": {"on_each_member's_sign": {"agree": 5, "disagree": 0}, "on_each_pair's_order": {"agree": 8, "disagree": 0, "too_close_to_tell": 2}, "mean_difference": 0.3, "mean_absolute_difference_as_percent_of_the_mean_size": 5.6, "mean_absolute_difference_in_changes_between_members_as_percent_of_their_mean_size": 9.3}}}, {"quantity": "the product's shortest bond from the centre to that ligand, in Å", "methods_and_checks": ["B3LYP-D4 in C-PCM water, with no outer waters. Each species' form was chosen by ωB97M-V, allowing for outer waters, and so needn't be its lowest without them, or in another method."], "members": [{"member": "Ti", "note": "In [Ti(NH₃)(OH)₄(H₂O)].", "B3LYP-D4": 2.304}, {"member": "Zr", "note": "In [Zr(NH₃)(OH)₄(H₂O)].", "B3LYP-D4": 2.433}, {"member": "Ru", "note": "In [Ru(NH₃)(OH)₄(H₂O)].", "B3LYP-D4": 2.139}, {"member": "Sn", "note": "In [Sn(NH₃)(OH)₄(H₂O)].", "B3LYP-D4": 2.241}, {"member": "Hf", "note": "In [Hf(NH₃)(OH)₄(H₂O)].", "B3LYP-D4": 2.413}, {"member": "Pt", "note": "In [Pt(NH₃)(OH)₄(H₂O)].", "B3LYP-D4": 2.071}]}]}